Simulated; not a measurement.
{"formula": "Sc3RhO6", "space_group": "R-3", "property": "lattice thermal conductivity", "of": {"temperature_K": 300}, "method": {"name": "the phonons' Boltzmann equation with three-phonon, four-phonon and isotope scattering, and wave-like tunnelling between branches, on forces from r²SCAN", "program": "The DFT code, phono3py 4.13 and FourPhonon 1.3, with our own scripts for the force constants", "known_error": "In our test of r²SCAN near 300 K on 44 crystals that are bonded in three dimensions, it lay typically 13% above single crystals' measured values and 50% above polycrystals', and one in ten was off by a factor of 2."}, "notes": ["The conductivity is a mean over directions, for the perfect lattice as it is at 0 K, whether or not that survives to this temperature.", "The force constants were fitted to the forces in 70 randomly displaced supercells, with Born charges found by perturbation theory with r²SCAN.", "The strongest bonds set the cubic forces' share, which says little of a loosely held atom.", "The carriers' medians are weighted by the heat that each mode carries, and that of the free path needn't be the product of the other two. These medians follow whichever modes still carry the heat, so more scattering can raise them.", "Branches are counted from the lowest at each wavevector.", "The phonons' mesh has 375 wavevectors, and a listed mode's share of the heat is that of all its equivalent wavevectors together. The modes nearest Γ also stand for the longer waves that the mesh misses, so their shares, and those of the lowest frequencies, depend on the mesh.", "Tunnelling between branches is in the conductivity, and is left out of the shares of the heat and of the medians.", "The crystal is taken as perfectly ordered, and any mixing of its elements on one kind of site, as in a solid solution, would usually lower the conductivity, and greatly if their masses differ widely.", "An element's sites are numbered in the order in which the structure lists them.", "Wavevectors q are in the reciprocal axes of the conventional cell.", "The remaining notes are on the crystal's structure and ground state.", "In our tests on compounds of Rh, Ir, Pd, Pt or Au with oxygen or a halogen, the gap in r²SCAN was typically 30 to 50% narrower than HSE06's, which may itself be too wide."], "values": {"conductivity_W_per_m_K": 16, "conductivity_by_axis_W_per_m_K": {"a": 17, "b": 17, "c": 16}, "isotopically_pure_conductivity_W_per_m_K": 16, "conductivity_in_100_nm_grains_W_per_m_K": 9.0, "conductivity_by_axis_within_one_100_nm_grain_W_per_m_K": {"a": 9.4, "b": 9.4, "c": 8.2}, "frequency_below_which_heat_is_carried_in_100_nm_grains_cm-1": {"50%": 115, "90%": 260}, "percent_of_heat_by_the_lowest_three_branches_in_100_nm_grains": 63, "lattice_thermal_diffusivity_mm2_per_s": 6.1, "isochoric_heat_capacity_MJ_per_m3_K": 2.68, "heat_carriers": {"median_free_path_nm": 73, "median_speed_km_per_s": 3.9, "median_lifetime_ps": 17, "percent_of_heat_capacity_that_carries_half_the_heat": 0.87}, "frequency_below_which_heat_is_carried_cm-1": {"50%": 83, "90%": 191}, "percent_of_heat_by_frequency_cm-1": {"0 to 50": 25, "50 to 100": 39, "100 to 150": 19, "150 to 200": 7, "200 to 250": 3, "250 to 300": 3, "over 300": 3}, "percent_of_heat_by_branch": {"1": 29, "2": 26, "3": 24, "4": 4, "5": 3, "6": 2, "7 to 60": 13}, "modes_that_carry_the_most_heat": [{"branch": 1, "at": "q = (1/5, 0, 0)", "equivalent_wavevectors": 6, "frequency_cm-1": 34, "speed_km_per_s": 3.9, "lifetime_ps": 120, "percent_of_heat": 6.2}, {"branch": 3, "at": "q = (1/5, 0, 0)", "equivalent_wavevectors": 6, "frequency_cm-1": 68, "speed_km_per_s": 7.7, "lifetime_ps": 28, "percent_of_heat": 5.9}, {"branch": 3, "at": "q = (0, 1/5, 1/5)", "equivalent_wavevectors": 6, "frequency_cm-1": 85, "speed_km_per_s": 7.6, "lifetime_ps": 22, "percent_of_heat": 3.7}, {"branch": 2, "at": "q = (1/5, 0, 0)", "equivalent_wavevectors": 6, "frequency_cm-1": 36, "speed_km_per_s": 4.1, "lifetime_ps": 50, "percent_of_heat": 3.0}, {"branch": 3, "at": "q = (1/5, 0, 1/5)", "equivalent_wavevectors": 6, "frequency_cm-1": 84, "speed_km_per_s": 7.5, "lifetime_ps": 18, "percent_of_heat": 2.8}, {"branch": 1, "at": "q = (0, 0, 1/5)", "equivalent_wavevectors": 2, "frequency_cm-1": 26, "speed_km_per_s": 3.9, "lifetime_ps": 190, "percent_of_heat": 2.6}, {"branch": 2, "at": "q = (0, 0, 1/5)", "equivalent_wavevectors": 2, "frequency_cm-1": 26, "speed_km_per_s": 3.9, "lifetime_ps": 190, "percent_of_heat": 2.6}, {"branch": 2, "at": "q = (1/5, 0, 1/5)", "equivalent_wavevectors": 6, "frequency_cm-1": 45, "speed_km_per_s": 4.1, "lifetime_ps": 53, "percent_of_heat": 2.5}], "heat_capacity_weighted_anharmonic_linewidth_percent_of_frequency": 0.99, "cubic_forces_at_classical_thermal_displacements_percent_of_harmonic": 15, "four_phonon_percent_of_heat_carrying_phonons_scattering": 2, "tunnelling_percent_of_conductivity": 4}, "structure": {"cell": {"a": 8.832, "c": 10.318}, "sites": [["Sc", "18f", 0.0429, 0.2665, 0.2051], ["Rh", "3a", 0, 0, 0], ["Rh", "3b", 0, 0, 0.5], ["O", "18f", 0.0226, 0.2135, 0.4009], ["O", "18f", 0.0278, 0.1871, 0.8724]], "relaxed_in": "r²SCAN", "starting_structure": "a calculated one from the Alexandria database"}, "ground_state": {"method": "r²SCAN", "program": "dft", "energy_above_hull_meV_per_atom": 5, "magnetic_order": "none"}, "notes_on_the_results": {"notes": ["The conductivity would be 2% higher without four-phonon scattering, and unchanged in the relaxation-time approximation.", "Our own correction for the longest sound waves, which phono3py's mesh samples poorly, gives 15% of the conductivity.", "The grains' walls are taken to scatter every phonon. The conductivity in grains includes 0.58 W/(m K) of tunnelling, which was calculated again with the walls' scattering added to the modes' widths. The values by axis within one grain include tunnelling.", "Tunnelling isn't calculated again for the mean values without four-phonon scattering and with one isotope of each element, but is held at 0.58 W/(m K).", "By the fitted force constants, the lowest optical mode at Γ is 153 cm⁻¹, with 52% of its kinetic energy on Rh (27% on Rh2 and 25% on Rh1), 24% on Sc and 24% on O (13% on O2 and 11% on O1); and the lowest mode of the waves that double the cell, at q = (1/2, 0, 1/2), is 93 cm⁻¹, with 41% of its kinetic energy on Sc, 32% on Rh (32% on Rh2) and 26% on O (20% on O1). A mode can be low because its atoms are heavy, so these shares needn't show which atom is held most loosely.", "A separate calculation of its harmonic spectrum, by frozen waves, found no imaginary mode at its own wavevectors."]}, "run_times": {"this_property": ["Drawing of randomly displaced supercells: 2 s on 4 vCPUs (AMD EPYC).", "r²SCAN single point, 68 runs: from 8 s (60 atoms, 2×2×2 k-mesh) to 33 s (100 atoms, 2×2×2 k-mesh) on 16 vCPUs, summing to 16 min.", "r²SCAN single point, 6 runs (60 atoms, 4 k-points): 17 to 19 s each on 4 vCPUs (AMD EPYC), summing to 1.8 min.", "r²SCAN DFPT permittivity and Born charges with their ground state (20 atoms, 81 k-points, further k-points of its own for the field's response): 16 s on 16 vCPUs (AMD EPYC).", "phono3py and FourPhonon, phonon Boltzmann transport with three-phonon scattering and randomly sampled four-phonon processes, after a fit of force constants to given forces (20 atoms, 375 three-phonon q-points): 8.2 min on 16 vCPUs (Intel Xeon).", "Together these used 6.5 vCPU-hours."]}}